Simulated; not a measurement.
{"formula": "Sr3As4", "space_group": "Fdd2", "property": "spontaneous polarisation and its reversal", "method": {"name": "r²SCAN+rVV10, with a search for a non-polar structure from which the Berry phase could be followed, at 0 K", "program": "The DFT code, with our own scripts for that search"}, "notes": ["The reference was relaxed with its symmetry held, and is given with its own axes, origin and order of sites."], "caution": "Some of these results are doubtful; see the notes after them.", "structure": {"cell": {"a": 14.843, "b": 17.858, "c": 5.976}, "sites": [["Sr", "8a", 0, 0, 0], ["Sr", "16b", 0.002, 0.1672, 0.4744], ["As", "16b", 0.0859, 0.3298, 0.4813], ["As", "16b", 0.0858, 0.4978, 0.0012]], "relaxed_in": "r²SCAN+rVV10", "starting_structure": "a measured one from the Crystallography Open Database"}, "values": {"spontaneous_polarisation_μC_per_cm2": null, "switching_barrier_upper_bound_meV_per_atom": null, "polar_well_depth_upper_bound_meV_per_atom": null, "ideal_switching_field_upper_bound_MV_per_cm": null, "reference_energy_above_the_crystal_meV_per_atom": 156, "reference_structure": {"space_group": "C2/c", "cell": {"a": 5.908, "b": 14.542, "c": 9.289, "beta": 103.73}, "sites": [["Sr", "4e", 0, 0.619, 0.25], ["Sr", "8f", 0.1931, 0.1273, 0.5923], ["As", "4c", 0.25, 0.25, 0], ["As", "4e", 0, 0.2065, 0.25], ["As", "8f", 0.171, 0.4541, 0.0682]]}}, "ground_state": {"method": "r²SCAN+rVV10", "program": "dft", "energy_above_hull_meV_per_atom": 0, "magnetic_order": "none"}, "notes_on_the_results": {"notes": ["No polarisation or barrier is given. The reference is a non-polar structure halfway to the reversed crystal, but it has no gap, or one under 0.15 eV, in r²SCAN+rVV10 (whose gaps are usually too narrow). Routes that move the atoms far, as a large turn of a group does, or that shear the cell much, as sliding layers do, aren't tried.", "With no path to it, a reference this high says little of how firmly the crystal is polar, and no depth is given for the polar well.", "The remaining notes are on the crystal's structure and ground state.", "At its size, the gap in r²SCAN+rVV10 is typically 20 to 40% too narrow, by our tests, and can be under half the real one."], "on_the_method": {"known_error": "In our tests on eight crystals a second program repeated the reference's energy within about 4 meV per atom, but those references all had sound paths to their crystals, and lay less than 200 meV per atom above them."}}, "run_times": {"this_property": ["r²SCAN+rVV10 relaxation, 3 runs (14 atoms): from 1.7 min (45 k-points, 7 steps) to 3.9 min (300 k-points, 7 steps) on 16 vCPUs (AMD EPYC), summing to 7.5 min.", "r²SCAN+rVV10 single point (14 atoms, 300 k-points): 43 s on 16 vCPUs (Intel Xeon).", "Together these used 2.2 vCPU-hours."]}}